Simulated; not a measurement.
{"formula": "MnTiO3", "space_group": "C2/m", "property": "altermagnetism and spin splitting", "method": {"name": "r²SCAN+U (U = 1.7 eV on Mn and 1.4 eV on Ti)", "program": "dft", "known_error": "Its classing of a given order agreed with a second analysis for all 137 antiferromagnets in our tests, so it is as sure as the calculated order and structure."}, "notes": ["These values belong to the calculated collinear order, which may well not be the real one, and another order would have others.", "In the calculated order, spins are opposed in half of the Mn–Mn pairs at 3.30 Å and in all at 3.38 Å. The real crystal's pattern can be another.", "The remaining notes are on the crystal's structure and ground state.", "In our tests on oxides of divalent Mn or Ni, the gap in r²SCAN with a U was mostly too narrow, by up to 1.8 eV.", "r²SCAN+U can choose the wrong magnetic order, or give one to a crystal that really has none."], "caution": "The crystal's structure or ground state is in some doubt; see the notes after the results.", "structure": {"cell": {"a": 11.527, "b": 3.377, "c": 6.071, "beta": 97.27}, "sites": [["Mn", "4i", 0.1387, 0, 0.3697], ["Ti", "4i", 0.3827, 0, 0.1197], ["O", "4i", 0.1611, 0, 0.9952], ["O", "4i", 0.3247, 0, 0.3877], ["O", "4i", 0.4616, 0, 0.7814]], "relaxed_in": "r²SCAN+U (U = 1.7 eV on Mn and 1.4 eV on Ti)", "starting_structure": "a calculated one from the Alexandria database"}, "values": {"is_altermagnet": false, "largest_spin_moment_within_a_sphere_μB": 4.19}, "measured": ["Measured on TiMnO3 (R-3): ordered moment 4.55 μB (powder, for Mn, 4.2 K, neutron diffraction).", "Measured on MnTiO3 (I, R-3): ordered moment 4.55 μB (for Mn, neutron diffraction).", "Measured on TiMnO3 (R-3): ordered moment 4.529 μB (for Mn, 5 K, neutron powder diffraction)."], "ground_state": {"method": "r²SCAN+U", "program": "dft", "energy_above_hull_meV_per_atom": 78, "magnetic_order": "antiferromagnetic"}, "notes_on_the_results": {"notes": ["It isn't an altermagnet, since a translation takes one spin's atoms to the other's, which makes the two spins' bands the same at every k-point. None of the orders that were searched is one.", "The remaining notes are on the crystal's structure and ground state.", "The crystal lies 78 meV per atom above another structure of this formula, a measured one (COD 9007384) in space group R-3."]}}